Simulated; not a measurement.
{"formula": "LiGaS2", "space_group": "Pna2_1", "property": "spin–orbit splittings at the band edges", "method": {"name": "r²SCAN with spin–orbit coupling", "program": "dft", "known_error": "In our tests on 11 semiconductors with no atom heavier than tellurium, r²SCAN's split-off energies were typically 5% under the measured ones (in Carrier and Wei, arXiv:cond-mat/0403409), while its gaps are usually too narrow, and its spin splittings have had only one test against measurement (Sakano et al., arXiv:1205.3005)."}, "notes": ["The bands, and so the gap, were made self-consistent with spin–orbit coupling, with no atom moved.", "The remaining notes are on the crystal's structure and ground state.", "The gap in r²SCAN is typically 20 to 30% too narrow, by our tests."], "structure": {"cell": {"a": 6.532, "b": 7.87, "c": 6.244}, "sites": [["Li", "4a", 0.0854, 0.1224, 0], ["Ga", "4a", 0.0734, 0.626, 0.0037], ["S", "4a", 0.0663, 0.6163, 0.3699], ["S", "4a", 0.0944, 0.1363, 0.3892]], "relaxed_in": "r²SCAN", "starting_structure": "a measured one from the Crystallography Open Database"}, "values": {"r²SCAN_gap_without_the_coupling_eV": 3.66, "r²SCAN_gap_with_the_coupling_eV": 3.64, "valence_top_at": "Γ", "conduction_bottom_at": "Γ", "valence_spin_splitting_meV": 0, "valence_spin_splitting_coefficient_α_eV_Å": 0.05, "conduction_spin_splitting_meV": 0, "conduction_spin_splitting_coefficient_α_eV_Å": "under 0.05"}, "measured": ["Measured: band gap 4.15 eV.", "Measured: band gap 3.93 eV (300 K, optical absorption).", "Measured: optical gap 4.02 eV (at 80 K, from a Tauc plot of absorption, on a single crystal)."], "ground_state": {"method": "r²SCAN", "program": "dft", "energy_above_hull_meV_per_atom": 0, "magnetic_order": "none"}, "notes_on_the_results": {"notes": ["Without the coupling, the valence edge at Γ has three levels within 186 meV. With it, the second pair of levels there lies 84 meV lower than the first, and the third 210 meV lower. The closest fit to one threefold level has a split-off energy of 84 meV. That doesn't count as a value, since unrelated levels can fit an energy so far under their spread by chance.", "Without the coupling, the conduction edge isn't a threefold level that lies clear of the other bands, so it gets no split-off energy.", "Spins at the valence edge: the band's two branches lie within 1 meV of each other. Near Γ they part by 2αk, with a linear coefficient α of 0.05 eV Å along [1 0 0] and next to nothing across it. The spins keep mostly to one axis, along [0 1 0]. Their component along it makes up 99% of their squared length, with each direction of k weighted by its splitting squared. Rashba's pattern makes up 41% of the spins' squared length, with the same weights.", "Spins at the conduction edge: the band's two branches lie within 1 meV of each other. Near Γ they have no splitting that is linear in k, or one with a coefficient under 0.05 eV Å."]}, "run_times": {"this_property": ["r²SCAN+SOC single point with band energies (16 atoms, 36 k-points, with a search for the band edges over many further k-points): 49 s on 16 vCPUs (AMD EPYC)."]}}